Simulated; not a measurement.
{"material": "amorphous B₇₈H₂₂ at 2.230 g/cm³", "family": "covalent amorphous films", "design": {"base": "B", "second": "H", "second_percent": 22, "third": null, "third_percent": 0, "fourth": null, "fourth_percent": 0, "packing": 102}, "nominal_atomic_percent": {"B": 78.0, "H": 22.0}, "method": "One cell of this glass, which learned potentials quenched from the melt and DFT then relaxed. One cell's values scatter about the glass's. Springs hindered gas molecules from forming while it was hot, and where there is Si they also hinder any O from bonding to C or H. The density is an input. So fast a quench leaves far more dangling bonds than a real film has, and the composition may really crystallise or unmix. VASP then calculated the cells in r²SCAN+rVV10 at one k-point, without spin. A cell counts as relaxed if no force is over 0.15 eV/Å. A learned potential proposes how the ions follow a strain or a field, and directions in which it slides are pinned. That can leave one cell's modulus a fifth too high. The moduli are Voigt's averages, an upper bound. Neighbours are counted within 0.4 Å of the sum of their covalent radii but not across four-membered rings, and their means are over the atoms other than hydrogen. The mean bond length averages each kind of bond's median, and leaves out bonds to hydrogen. The formation energy is from the elements' crystals and molecules, whose runs had their own cutoff and k-meshes, with no correction. The electrons' responses are plain r²SCAN's. The spectrum is of independent electrons on a finer mesh, with the empty bands raised by HSE06's shift. The index is at 633 nm, from ε∞ in a finite field, with that spectrum's dispersion. A defect's absorption can pull a cell's index below √ε∞.", "check_against_measurements": {"summary": "Against measurements on deposited films, at their measured densities, this method's mean error, and its root-mean-square error in a change, were: Young's modulus 15% high and 31% (9 cases, and 4 with no value); index 31% high and 76% (10 cases, and 7 with no value); dielectric constant κ 4% low and 23% (13 cases, and 1 with no value). Over amorphous materials of all sorts, they were 1% high and 2% for 50 bond lengths, and 1% high and 13% for 53 coordination numbers. The index did no better than predicting no change. No formation energy or thermal conductivity was compared.", "properties": {"Young's modulus": {"bar": "missed, with an error in a change of 31%, against a bar of 22% and 143% for predicting no change", "least_change_taken_as_resolved": "37%"}, "dielectric constant κ": {"bar": "missed, with an error in a change of 23%, against a bar of 15% and 40% for predicting no change", "least_change_taken_as_resolved": "27%"}, "mean bond length": {"bar": "missed, with an error in a change of 2.7% among films, against a bar of 2% and 22% for predicting no change", "least_change_taken_as_resolved": "4%"}, "mean coordination number": {"bar": "missed, with an error in a change of 13% (15% among films), against a bar of 10% and 69% for predicting no change", "least_change_taken_as_resolved": "17%"}}, "failed": {"refractive index": "an error in a change of 76%, against a bar of 3.5% and 18% for predicting no change"}}, "caution": "Some of these results are doubtful; see the notes after them.", "atoms_in_the_cell": {"B": 92, "H": 26}, "density_g_per_cm3": 2.23, "youngs_modulus_gpa": 300.946, "mean_coordination": 6.152, "mean_bond_length_angstrom": 1.771, "formation_energy_ev_per_atom": 0.171, "pressure_gpa": 14.066, "bulk_modulus_gpa": 188.081, "shear_modulus_gpa": 122.006, "hse06_gap_between_levels_at_gamma_ev": 0.873, "failures": ["It gave no response to a field. Its ε∞ was very uneven or far too large, as a level in the gap can make it, and is left out."], "structure_from_the_learned_potential": {"cubic_cell_side_angstrom": 9.126, "positions_angstrom": {"B": [[4.964, 6.714, 9.122], [8.392, 0.507, 5.415], [2.194, 4.248, 6.0], [2.012, 8.144, 8.888], [8.911, 2.518, 7.429], [7.391, 0.845, 1.249], [3.595, 1.956, 2.565], [7.747, 6.405, 1.184], [7.558, 1.973, 2.781], [1.313, 3.428, 0.578], [4.508, 0.411, 2.238], [1.966, 1.688, 3.111], [1.21, 0.362, 2.483], [2.031, 5.063, 2.933], [2.003, 8.297, 3.368], [0.112, 8.177, 6.129], [1.217, 1.564, 7.422], [3.056, 8.21, 7.455], [3.149, 1.929, 4.286], [2.405, 5.908, 1.427], [3.685, 6.925, 1.33], [3.836, 3.216, 1.449], [1.272, 8.59, 7.335], [1.927, 5.014, 9.013], [3.335, 8.173, 4.416], [7.829, 2.076, 6.259], [7.555, 2.509, 1.209], [5.223, 4.221, 1.492], [3.412, 6.698, 6.862], [2.479, 0.56, 6.619], [4.564, 5.812, 7.753], [8.84, 3.596, 1.133], [6.868, 0.735, 6.44], [5.286, 1.282, 6.349], [1.353, 6.717, 0.353], [4.956, 3.481, 6.047], [2.531, 4.227, 1.458], [1.866, 1.928, 9.085], [8.531, 6.471, 2.719], [0.292, 1.993, 5.871], [0.319, 5.053, 3.256], [1.116, 3.718, 2.309], [5.753, 4.958, 6.907], [2.224, 5.881, 6.01], [8.878, 6.27, 8.99], [6.074, 8.989, 1.387], [6.47, 2.14, 8.974], [5.79, 4.937, 5.234], [1.019, 0.447, 5.817], [4.616, 5.817, 4.433], [4.527, 4.158, 4.328], [4.653, 0.342, 0.492], [5.105, 5.859, 1.388], [4.533, 4.126, 7.736], [1.14, 6.542, 2.589], [8.082, 4.92, 2.144], [4.006, 0.604, 5.061], [6.264, 2.338, 5.446], [8.313, 0.227, 8.892], [5.766, 8.292, 8.92], [3.638, 8.123, 2.725], [8.484, 7.92, 7.683], [0.045, 7.299, 1.333], [0.846, 0.419, 8.711], [2.888, 1.981, 7.612], [6.179, 2.273, 3.779], [3.432, 6.708, 5.181], [6.489, 3.645, 0.56], [1.783, 0.406, 0.902], [2.278, 0.458, 4.705], [7.558, 1.539, 7.885], [4.893, 3.273, 2.954], [4.913, 1.518, 8.402], [6.598, 3.437, 2.406], [3.944, 8.065, 8.958], [7.021, 8.796, 7.867], [3.318, 3.367, 6.861], [3.611, 1.955, 0.214], [4.728, 1.405, 3.626], [0.064, 8.992, 1.259], [2.931, 5.061, 4.449], [4.996, 6.405, 6.096], [7.558, 8.277, 6.269], [6.285, 7.141, 1.08], [0.233, 4.384, 8.776], [4.01, 0.606, 7.033], [3.254, 8.754, 1.214], [4.928, 3.205, 9.071], [4.87, 8.788, 3.815], [2.902, 5.041, 7.563], [3.323, 3.346, 5.145], [7.958, 4.909, 0.429]], "H": [[6.907, 4.966, 4.842], [1.123, 6.215, 6.097], [6.926, 4.581, 8.881], [8.235, 0.364, 4.261], [1.399, 7.231, 3.711], [5.582, 7.405, 6.136], [6.237, 8.015, 2.183], [5.211, 6.368, 3.599], [0.681, 2.625, 4.981], [9.055, 0.328, 2.613], [1.066, 4.0, 6.018], [1.168, 2.741, 3.131], [7.968, 7.045, 3.593], [8.348, 6.63, 7.846], [5.908, 8.296, 4.073], [7.113, 7.486, 5.548], [6.748, 1.154, 3.308], [8.544, 2.151, 3.373], [7.218, 3.131, 5.901], [7.16, 4.476, 2.952], [4.244, 6.957, 2.517], [0.035, 4.807, 4.38], [0.294, 7.343, 5.339], [6.892, 4.966, 7.222], [9.012, 3.83, 7.606], [5.821, 6.399, 2.249]]}}, "structure_relaxed_by_dft": {"cubic_cell_side_angstrom": 9.126, "positions_angstrom": {"B": [[4.984, 6.709, 0.005], [8.381, 0.454, 5.395], [2.129, 4.322, 5.864], [2.038, 8.186, 8.877], [8.893, 2.386, 7.495], [7.459, 0.818, 1.287], [3.604, 1.96, 2.546], [7.737, 6.411, 1.189], [7.582, 1.991, 2.804], [1.31, 3.426, 0.556], [4.497, 0.425, 2.234], [1.971, 1.691, 3.062], [1.193, 0.364, 2.472], [2.022, 5.049, 2.916], [2.0, 8.31, 3.377], [0.131, 8.128, 6.102], [1.269, 1.459, 7.331], [3.094, 8.247, 7.457], [3.111, 1.944, 4.261], [2.414, 5.918, 1.402], [3.693, 6.942, 1.307], [3.827, 3.233, 1.469], [1.322, 8.656, 7.323], [1.992, 5.007, 9.055], [3.334, 8.133, 4.402], [7.81, 2.046, 6.283], [7.572, 2.491, 1.208], [5.214, 4.209, 1.467], [3.388, 6.724, 6.897], [2.552, 0.518, 6.512], [4.639, 5.827, 7.778], [8.84, 3.596, 1.139], [6.826, 0.738, 6.402], [5.215, 1.339, 6.298], [1.373, 6.742, 0.323], [4.927, 3.467, 6.015], [2.536, 4.225, 1.467], [1.871, 1.943, 9.01], [8.531, 6.464, 2.715], [0.287, 1.924, 5.877], [0.299, 5.022, 3.224], [1.129, 3.686, 2.301], [5.808, 5.056, 6.886], [2.148, 5.894, 6.282], [8.857, 6.297, 8.998], [6.148, 8.935, 1.406], [6.459, 2.122, 9.006], [5.79, 4.853, 5.234], [0.991, 0.402, 5.763], [4.56, 5.803, 4.444], [4.557, 4.141, 4.304], [4.741, 0.334, 0.522], [5.155, 5.859, 1.421], [4.49, 4.152, 7.744], [1.138, 6.556, 2.536], [8.024, 4.938, 2.141], [3.984, 0.637, 5.076], [6.271, 2.31, 5.438], [8.312, 0.291, 8.838], [5.804, 8.268, 8.945], [3.642, 8.114, 2.716], [8.474, 7.947, 7.658], [0.017, 7.337, 1.3], [0.867, 0.432, 8.684], [2.87, 1.982, 7.495], [6.188, 2.292, 3.777], [3.403, 6.675, 5.222], [6.47, 3.63, 0.58], [1.785, 0.456, 0.891], [2.284, 0.453, 4.695], [7.479, 1.523, 7.875], [4.864, 3.221, 2.953], [4.931, 1.553, 8.525], [6.59, 3.404, 2.381], [3.994, 8.096, 8.944], [7.004, 8.785, 7.858], [3.334, 3.395, 6.815], [3.557, 1.986, 0.147], [4.732, 1.43, 3.615], [0.039, 9.045, 1.218], [2.957, 4.999, 4.377], [4.956, 6.438, 6.12], [7.537, 8.273, 6.253], [6.3, 7.154, 1.091], [0.265, 4.441, 8.782], [4.034, 0.642, 7.13], [3.276, 8.756, 1.181], [4.888, 3.226, 9.073], [4.847, 8.803, 3.82], [2.966, 5.079, 7.636], [3.248, 3.37, 5.11], [7.955, 4.903, 0.43]], "H": [[6.899, 4.863, 4.79], [1.05, 6.22, 6.501], [6.948, 4.562, 8.871], [8.218, 0.338, 4.238], [1.389, 7.203, 3.667], [5.521, 7.455, 6.086], [6.274, 7.986, 2.227], [5.168, 6.397, 3.652], [0.665, 2.617, 5.026], [0.001, 0.409, 2.739], [1.011, 4.003, 5.903], [1.078, 2.723, 3.115], [7.975, 7.025, 3.605], [8.368, 6.633, 7.844], [5.892, 8.332, 4.1], [7.115, 7.415, 5.582], [6.766, 1.174, 3.308], [8.554, 2.193, 3.419], [7.233, 3.12, 5.938], [7.089, 4.507, 2.934], [4.278, 6.937, 2.482], [9.122, 4.756, 4.343], [0.311, 7.274, 5.319], [6.949, 5.083, 7.234], [9.067, 3.758, 7.648], [5.857, 6.287, 2.308]]}}, "notes_on_the_results": {"known_limit": "A later test found that the cells of amorphous B₇₈H₂₂ at 2.230 g/cm³ (a packing of 102) have partly unmixed. On average, B is 96% of the atoms in a cell's richer half and 60% in the other, where a random mix would give about 84% and 72%. The means over the cells may therefore depend on their size, and needn't be a uniform film's. "}, "run_times": ["melt and quenches on learned NEPs in LAMMPS, and an anneal on PET-MAD-S 1.6, 6 runs (118 atoms): 4,346 to 6,948 s each on 4 vCPUs (AMD EPYC, Intel Xeon).", "r²SCAN+rVV10 relaxation in VASP, 6 runs (118 atoms): 492 to 654 s each on 16 vCPUs (AMD EPYC, Intel Xeon).", "r²SCAN response to a field in VASP, 4 runs (118 atoms): 447 to 1,398 s each on 16 vCPUs (AMD EPYC, Intel Xeon).", "r²SCAN+rVV10 force constants in VASP, 3 runs (118 atoms): 378 to 992 s each on 16 vCPUs (AMD EPYC).", "r²SCAN+rVV10 elastic constants in VASP, 6 runs (118 atoms): 555 to 1,070 s each on 16 vCPUs (AMD EPYC, Intel Xeon).", "HSE06 levels in VASP, 4 runs (118 atoms): 47 to 95 s each on 16 vCPUs (AMD EPYC, Intel Xeon).", "r²SCAN optical spectrum in VASP, 4 runs (118 atoms): 186 to 223 s each on 16 vCPUs (AMD EPYC).", "r²SCAN+rVV10 force constants in VASP, with no result: 471 s on 16 vCPUs (AMD EPYC)."]}